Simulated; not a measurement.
{"material": "amorphous B₀.₉Hf₀.₁O₀.₉₄N₀.₄ on 4H-SiC", "family": "amorphous insulators on GaN and silicon carbide", "design": {"channel": "4H-SiC", "host": "B", "guest": "Hf", "share": 0.1, "nitrogen": 0.3}, "what": "one periodic stack of amorphous B₀.₉Hf₀.₁O₀.₉₄N₀.₄ and 4H-SiC(0001), with two interfaces", "formula": "Hf5B49C120H24N25O58Si120", "method": "Quenched from the melt with the learned potential PET-MAD, and partly relaxed in r²SCAN with the channel's inner planes held. The barriers use this stack's line-up, HSE06 edges for the channel, and dielectric-dependent PBE0 edges for the vibrating glass. The channel is two mirrored halves, whose backs are capped with hydrogen and face each other across a gap.", "check_against_measurements": {"summary": "Barriers for holes were compared with 18 photoemission values from three groups, mostly of simple oxides on GaN. A change of insulator within one group's values was 0.63 eV off, against 1.03 eV for predicting no change, but among the metal oxides alone it was hardly better than predicting no change. Barriers for electrons failed the same check (1.6 eV off, no better than no change), and oxynitrides, the interface's own dipole and the other properties are unchecked.", "properties": {"barrier for holes": {"bar": "missed, with an error in a change of 0.63 eV, where 0.5 was allowed and predicting no change gives 1.03", "least_change_taken_as_resolved": "0.65 eV"}}, "failed": {"barrier for electrons": "an error in a change of 1.63 eV, against a bar of 0.50 and 1.60 for predicting no change"}}, "known_limit": "Against 12 measured cases on GaN and SiC, ten of this method's conduction edges were within about 0.8 eV, as often high as low. MgO's was about 3 eV too low, and that of an oxide of Al and Ti 1.5 eV too high. So a change in the barrier for electrons between insulators was no better than predicting none.", "caveats": ["By our own rule, a cell is partly crystallised if its cations' strongest Bragg peak is over half a perfect crystal's. Glassy ones have 0.15 to 0.4 of it, and some lie between.", "The hybrid's gaps of these glasses can miss those of real films by about 2 eV either way. Silica's is 9.9 eV against a measured 8.9 (Afanas'ev and Stesmans, 2000), and MgO's barriers on GaN are 2.3 eV for holes and 0.1 for electrons, against a measured 1.2 and 2.8 (Supardan and colleagues, 2019)."], "quench_ps": 13.8, "partly_crystallised": false, "strongest_bragg_peak_of_the_cations": 0.176, "barriers_ev": {"electrons": 2.022, "holes": 2.101}, "r2scan_gap_at_one_k_point_ev": 2.008, "largest_force_left_ev_angstrom": 0.096, "structure_from_learned_potential": {"lattice_angstrom": [[9.228, 5.328, 0.0], [-9.228, 5.328, 0.0], [0.0, 0.0, 46.521]], "sites_fractional": [["Si", 0.9998, 0.499, 0.5884], ["Si", 0.1602, 0.8395, 0.5882], ["Si", 0.9944, 0.0021, 0.5864], ["Si", 0.1612, 0.3362, 0.5885], ["Si", 0.3323, 0.6665, 0.5888], ["Si", 0.3366, 0.1607, 0.5906], ["Si", 0.4914, 0.5014, 0.5884], ["Si", 0.6635, 0.8358, 0.59], ["Si", 0.5005, 0.0038, 0.5884], ["Si", 0.67, 0.3393, 0.5882], ["Si", 0.8325, 0.6702, 0.5888], ["Si", 0.8315, 0.1651, 0.5878], ["C", 0.1657, 0.6704, 0.577], ["C", 0.3326, 0.998, 0.5749], ["C", 0.1693, 0.169, 0.5775], ["C", 0.3274, 0.4997, 0.5742], ["C", 0.4983, 0.8348, 0.576], ["C", 0.4979, 0.3342, 0.577], ["C", 0.6629, 0.6673, 0.5768], ["C", 0.8283, 0.9989, 0.574], ["C", 0.6673, 0.1706, 0.575], ["C", 0.8357, 0.5048, 0.5757], ["C", 0.9944, 0.8343, 0.5736], ["C", 0.996, 0.3319, 0.5744], ["Si", 0.1668, 0.6677, 0.5354], ["Si", 0.3333, 0.9995, 0.5347], ["Si", 0.168, 0.1675, 0.5355], ["Si", 0.3321, 0.4997, 0.5344], ["Si", 0.4998, 0.8337, 0.5351], ["Si", 0.499, 0.333, 0.5354], ["Si", 0.6663, 0.6675, 0.5353], ["Si", 0.8318, 0.9991, 0.5342], ["Si", 0.6671, 0.1674, 0.5347], ["Si", 0.834, 0.501, 0.5349], ["Si", 0.9987, 0.8331, 0.534], ["Si", 0.999, 0.3327, 0.5344], ["C", 0.1667, 0.5, 0.5215], ["C", 0.3333, 0.8333, 0.5215], ["C", 0.1667, 1.0, 0.5215], ["C", 0.3333, 0.3333, 0.5215], ["C", 0.5, 0.6667, 0.5215], ["C", 0.5, 0.1667, 0.5215], ["C", 0.6667, 0.5, 0.5215], ["C", 0.8333, 0.8333, 0.5215], ["C", 0.6667, 1.0, 0.5215], ["C", 0.8333, 0.3333, 0.5215], ["C", 0.0, 0.6667, 0.5215], ["C", 0.0, 0.1667, 0.5215], ["Si", 0.1667, 0.5, 0.4808], ["Si", 0.3333, 0.8333, 0.4808], ["Si", 0.1667, 1.0, 0.4808], ["Si", 0.3333, 0.3333, 0.4808], ["Si", 0.5, 0.6667, 0.4808], ["Si", 0.5, 0.1667, 0.4808], ["Si", 0.6667, 0.5, 0.4808], ["Si", 0.8333, 0.8333, 0.4808], ["Si", 0.6667, 1.0, 0.4808], ["Si", 0.8333, 0.3333, 0.4808], ["Si", 0.0, 0.6667, 0.4808], ["Si", 0.0, 0.1667, 0.4808], ["C", 0.1667, 0.6667, 0.4673], ["C", 0.3333, 0.0, 0.4673], ["C", 0.1667, 0.1667, 0.4673], ["C", 0.3333, 0.5, 0.4673], ["C", 0.5, 0.8333, 0.4673], ["C", 0.5, 0.3333, 0.4673], ["C", 0.6667, 0.6667, 0.4673], ["C", 0.8333, 0.0, 0.4673], ["C", 0.6667, 0.1667, 0.4673], ["C", 0.8333, 0.5, 0.4673], ["C", 0.0, 0.8333, 0.4673], ["C", 0.0, 0.3333, 0.4673], ["Si", 0.1667, 0.6667, 0.4267], ["Si", 0.3333, 0.0, 0.4267], ["Si", 0.1667, 0.1667, 0.4267], ["Si", 0.3333, 0.5, 0.4267], ["Si", 0.5, 0.8333, 0.4267], ["Si", 0.5, 0.3333, 0.4267], ["Si", 0.6667, 0.6667, 0.4267], ["Si", 0.8333, 0.0, 0.4267], ["Si", 0.6667, 0.1667, 0.4267], ["Si", 0.8333, 0.5, 0.4267], ["Si", 0.0, 0.8333, 0.4267], ["Si", 0.0, 0.3333, 0.4267], ["C", 1.0, 0.5, 0.4133], ["C", 0.1667, 0.8333, 0.4133], ["C", 0.0, 0.0, 0.4133], ["C", 0.1667, 0.3333, 0.4133], ["C", 0.3333, 0.6667, 0.4133], ["C", 0.3333, 0.1667, 0.4133], ["C", 0.5, 0.5, 0.4133], ["C", 0.6667, 0.8333, 0.4133], ["C", 0.5, 1.0, 0.4133], ["C", 0.6667, 0.3333, 0.4133], ["C", 0.8333, 0.6667, 0.4133], ["C", 0.8333, 0.1667, 0.4133], ["Si", 1.0, 0.5, 0.3726], ["Si", 0.1667, 0.8333, 0.3726], ["Si", 0.0, 0.0, 0.3726], ["Si", 0.1667, 0.3333, 0.3726], ["Si", 0.3333, 0.6667, 0.3726], ["Si", 0.3333, 0.1667, 0.3726], ["Si", 0.5, 0.5, 0.3726], ["Si", 0.6667, 0.8333, 0.3726], ["Si", 0.5, 1.0, 0.3726], ["Si", 0.6667, 0.3333, 0.3726], ["Si", 0.8333, 0.6667, 0.3726], ["Si", 0.8333, 0.1667, 0.3726], ["C", 0.1667, 0.6667, 0.359], ["C", 0.3333, 0.0, 0.359], ["C", 0.1667, 0.1667, 0.359], ["C", 0.3333, 0.5, 0.359], ["C", 0.5, 0.8333, 0.359], ["C", 0.5, 0.3333, 0.359], ["C", 0.6667, 0.6667, 0.359], ["C", 0.8333, 0.0, 0.359], ["C", 0.6667, 0.1667, 0.359], ["C", 0.8333, 0.5, 0.359], ["C", 0.0, 0.8333, 0.359], ["C", 0.0, 0.3333, 0.359], ["H", 0.1667, 0.6667, 0.336], ["H", 0.3333, 0.0, 0.336], ["H", 0.1667, 0.1667, 0.336], ["H", 0.3333, 0.5, 0.336], ["H", 0.5, 0.8333, 0.336], ["H", 0.5, 0.3333, 0.336], ["H", 0.6667, 0.6667, 0.336], ["H", 0.8333, 0.0, 0.336], ["H", 0.6667, 0.1667, 0.336], ["H", 0.8333, 0.5, 0.336], ["H", 0.0, 0.8333, 0.336], ["H", 0.0, 0.3333, 0.336], ["Si", 0.003, 0.5039, 0.9995], ["Si", 0.1676, 0.8404, 0.9976], ["Si", 0.0009, 0.9973, 0.9988], ["Si", 0.1711, 0.3375, 0.0001], ["Si", 0.3335, 0.6696, 0.0005], ["Si", 0.3518, 0.1685, 0.0005], ["Si", 0.4942, 0.5003, 0.0016], ["Si", 0.6674, 0.8361, 0.9992], ["Si", 0.494, 0.9937, 0.002], ["Si", 0.6648, 0.3473, 0.9988], ["Si", 0.8372, 0.6671, 0.002], ["Si", 0.8308, 0.1701, 0.9992], ["C", 0.1674, 0.6727, 0.0126], ["C", 0.3306, 0.9968, 0.0148], ["C", 0.1728, 0.1675, 0.0104], ["C", 0.3314, 0.5028, 0.0148], ["C", 0.5021, 0.8324, 0.0143], ["C", 0.5013, 0.3409, 0.0154], ["C", 0.6666, 0.6677, 0.0124], ["C", 0.8356, 0.0034, 0.0121], ["C", 0.6635, 0.171, 0.0117], ["C", 0.8364, 0.5004, 0.014], ["C", 0.0021, 0.8351, 0.0138], ["C", 0.0014, 0.3342, 0.0123], ["Si", 0.1666, 0.6685, 0.0536], ["Si", 0.332, 0.9988, 0.0546], ["Si", 0.1679, 0.1667, 0.0531], ["Si", 0.3328, 0.5003, 0.0548], ["Si", 0.5005, 0.8329, 0.0545], ["Si", 0.5004, 0.3345, 0.0548], ["Si", 0.6664, 0.6669, 0.0539], ["Si", 0.8337, 0.0005, 0.0535], ["Si", 0.6662, 0.1682, 0.0534], ["Si", 0.8338, 0.4995, 0.0543], ["Si", 0.0012, 0.8338, 0.0541], ["Si", 0.0002, 0.3335, 0.0537], ["C", 0.1667, 0.5, 0.0675], ["C", 0.3333, 0.8333, 0.0675], ["C", 0.1667, 1.0, 0.0675], ["C", 0.3333, 0.3333, 0.0675], ["C", 0.5, 0.6667, 0.0675], ["C", 0.5, 0.1667, 0.0675], ["C", 0.6667, 0.5, 0.0675], ["C", 0.8333, 0.8333, 0.0675], ["C", 0.6667, 1.0, 0.0675], ["C", 0.8333, 0.3333, 0.0675], ["C", 0.0, 0.6667, 0.0675], ["C", 0.0, 0.1667, 0.0675], ["Si", 0.1667, 0.5, 0.1082], ["Si", 0.3333, 0.8333, 0.1082], ["Si", 0.1667, 1.0, 0.1082], ["Si", 0.3333, 0.3333, 0.1082], ["Si", 0.5, 0.6667, 0.1082], ["Si", 0.5, 0.1667, 0.1082], ["Si", 0.6667, 0.5, 0.1082], ["Si", 0.8333, 0.8333, 0.1082], ["Si", 0.6667, 1.0, 0.1082], ["Si", 0.8333, 0.3333, 0.1082], ["Si", 0.0, 0.6667, 0.1082], ["Si", 0.0, 0.1667, 0.1082], ["C", 0.1667, 0.6667, 0.1218], ["C", 0.3333, 0.0, 0.1218], ["C", 0.1667, 0.1667, 0.1218], ["C", 0.3333, 0.5, 0.1218], ["C", 0.5, 0.8333, 0.1218], ["C", 0.5, 0.3333, 0.1218], ["C", 0.6667, 0.6667, 0.1218], ["C", 0.8333, 0.0, 0.1218], ["C", 0.6667, 0.1667, 0.1218], ["C", 0.8333, 0.5, 0.1218], ["C", 0.0, 0.8333, 0.1218], ["C", 0.0, 0.3333, 0.1218], ["Si", 0.1667, 0.6667, 0.1624], ["Si", 0.3333, 0.0, 0.1624], ["Si", 0.1667, 0.1667, 0.1624], ["Si", 0.3333, 0.5, 0.1624], ["Si", 0.5, 0.8333, 0.1624], ["Si", 0.5, 0.3333, 0.1624], ["Si", 0.6667, 0.6667, 0.1624], ["Si", 0.8333, 0.0, 0.1624], ["Si", 0.6667, 0.1667, 0.1624], ["Si", 0.8333, 0.5, 0.1624], ["Si", 0.0, 0.8333, 0.1624], ["Si", 0.0, 0.3333, 0.1624], ["C", 1.0, 0.5, 0.1758], ["C", 0.1667, 0.8333, 0.1758], ["C", 0.0, 0.0, 0.1758], ["C", 0.1667, 0.3333, 0.1758], ["C", 0.3333, 0.6667, 0.1758], ["C", 0.3333, 0.1667, 0.1758], ["C", 0.5, 0.5, 0.1758], ["C", 0.6667, 0.8333, 0.1758], ["C", 0.5, 1.0, 0.1758], ["C", 0.6667, 0.3333, 0.1758], ["C", 0.8333, 0.6667, 0.1758], ["C", 0.8333, 0.1667, 0.1758], ["Si", 1.0, 0.5, 0.2165], ["Si", 0.1667, 0.8333, 0.2165], ["Si", 0.0, 0.0, 0.2165], ["Si", 0.1667, 0.3333, 0.2165], ["Si", 0.3333, 0.6667, 0.2165], ["Si", 0.3333, 0.1667, 0.2165], ["Si", 0.5, 0.5, 0.2165], ["Si", 0.6667, 0.8333, 0.2165], ["Si", 0.5, 1.0, 0.2165], ["Si", 0.6667, 0.3333, 0.2165], ["Si", 0.8333, 0.6667, 0.2165], ["Si", 0.8333, 0.1667, 0.2165], ["C", 0.1667, 0.6667, 0.23], ["C", 0.3333, 0.0, 0.23], ["C", 0.1667, 0.1667, 0.23], ["C", 0.3333, 0.5, 0.23], ["C", 0.5, 0.8333, 0.23], ["C", 0.5, 0.3333, 0.23], ["C", 0.6667, 0.6667, 0.23], ["C", 0.8333, 0.0, 0.23], ["C", 0.6667, 0.1667, 0.23], ["C", 0.8333, 0.5, 0.23], ["C", 0.0, 0.8333, 0.23], ["C", 0.0, 0.3333, 0.23], ["H", 0.1667, 0.6667, 0.253], ["H", 0.3333, 0.0, 0.253], ["H", 0.1667, 0.1667, 0.253], ["H", 0.3333, 0.5, 0.253], ["H", 0.5, 0.8333, 0.253], ["H", 0.5, 0.3333, 0.253], ["H", 0.6667, 0.6667, 0.253], ["H", 0.8333, 0.0, 0.253], ["H", 0.6667, 0.1667, 0.253], ["H", 0.8333, 0.5, 0.253], ["H", 0.0, 0.8333, 0.253], ["H", 0.0, 0.3333, 0.253], ["B", 0.8856, 0.1457, 0.7911], ["B", 0.5704, 0.9267, 0.7002], ["N", 0.1581, 0.617, 0.8665], ["B", 0.2584, 0.9763, 0.6939], ["O", 0.7416, 0.0563, 0.7858], ["O", 0.4123, 0.5808, 0.6671], ["B", 0.3853, 0.0872, 0.7932], ["B", 0.4661, 0.2187, 0.6891], ["O", 0.7991, 0.7761, 0.8854], ["O", 0.3276, 0.661, 0.9657], ["O", 0.197, 0.8498, 0.7098], ["O", 0.1982, 0.9859, 0.6689], ["N", 0.1292, 0.875, 0.6234], ["Hf", 0.7197, 0.655, 0.7949], ["B", 0.2074, 0.752, 0.8837], ["O", 0.6127, 0.7525, 0.9166], ["B", 0.6434, 0.3681, 0.6503], ["B", 0.2397, 0.8753, 0.933], ["N", 0.663, 0.4093, 0.9632], ["O", 0.9722, 0.8274, 0.9221], ["O", 0.6862, 0.9169, 0.8746], ["B", 0.419, 0.1594, 0.9096], ["B", 0.5069, 0.6528, 0.8435], ["O", 0.386, 0.0861, 0.7032], ["N", 0.1548, 0.8599, 0.9594], ["O", 0.94, 0.7273, 0.7093], ["N", 0.6678, 0.295, 0.852], ["O", 0.9213, 0.3952, 0.8602], ["O", 0.6923, 0.6364, 0.7211], ["O", 0.1951, 0.3659, 0.964], ["O", 0.5404, 0.655, 0.8727], ["N", 0.7412, 0.5856, 0.9206], ["Hf", 0.4017, 0.869, 0.7476], ["N", 0.7147, 0.0081, 0.9233], ["B", 0.263, 0.6182, 0.8493], ["O", 0.4099, 0.2293, 0.7894], ["B", 0.0779, 0.4222, 0.6376], ["O", 0.4719, 0.5169, 0.6231], ["O", 0.6061, 0.0467, 0.7187], ["N", 0.4673, 0.2981, 0.9224], ["B", 0.065, 0.7241, 0.7044], ["O", 0.3593, 0.0212, 0.9253], ["B", 0.7176, 0.028, 0.8927], ["O", 0.0862, 0.4264, 0.6665], ["B", 0.7507, 0.647, 0.6489], ["N", 0.9738, 0.9893, 0.6238], ["O", 0.7097, 0.7381, 0.6643], ["B", 0.691, 0.916, 0.7758], ["B", 0.8177, 0.0753, 0.6824], ["O", 0.0133, 0.5075, 0.9643], ["Hf", 0.169, 0.5614, 0.9365], ["N", 0.3554, 0.1241, 0.6269], ["O", 0.4557, 0.3324, 0.6987], ["N", 0.6609, 0.4208, 0.8036], ["B", 0.0385, 0.8056, 0.784], ["O", 0.1441, 0.7757, 0.7737], ["Hf", 0.53, 0.5057, 0.9052], ["B", 0.6674, 0.0185, 0.6302], ["B", 0.1021, 0.5035, 0.6905], ["B", 0.3323, 0.4464, 0.9518], ["O", 0.162, 0.4697, 0.7131], ["O", 0.0496, 0.9316, 0.7742], ["B", 0.8066, 0.4018, 0.7416], ["N", 0.553, 0.2282, 0.6641], ["N", 0.8546, 0.7089, 0.6258], ["B", 0.5237, 0.3058, 0.951], ["B", 0.5201, 0.3646, 0.7894], ["N", 0.4356, 0.1776, 0.9685], ["B", 0.9531, 0.3921, 0.7843], ["B", 0.2525, 0.5501, 0.7343], ["B", 0.6756, 0.3629, 0.8273], ["O", 0.8493, 0.6652, 0.9669], ["N", 0.2079, 0.7545, 0.9144], ["B", 0.9134, 0.0682, 0.6378], ["O", 0.4142, 0.0306, 0.7696], ["B", 0.5398, 0.2828, 0.8683], ["O", 0.5526, 0.843, 0.7657], ["B", 0.9837, 0.8561, 0.6279], ["B", 0.4427, 0.5073, 0.7555], ["B", 0.6634, 0.8658, 0.9357], ["B", 0.8159, 0.6325, 0.7238], ["B", 0.0255, 0.8708, 0.9495], ["O", 0.5193, 0.3968, 0.8686], ["N", 0.517, 0.4845, 0.7745], ["O", 0.3804, 0.5302, 0.7341], ["N", 0.6492, 0.8668, 0.6273], ["B", 0.232, 0.9996, 0.6399], ["N", 0.5391, 0.0374, 0.6259], ["O", 0.7203, 0.3059, 0.7208], ["O", 0.2517, 0.878, 0.8677], ["N", 0.6751, 0.9465, 0.6779], ["B", 0.2943, 0.9463, 0.8433], ["O", 0.6838, 0.3552, 0.6228], ["B", 0.723, 0.1823, 0.7139], ["O", 0.9374, 0.2838, 0.8017], ["O", 0.8229, 0.1696, 0.9639], ["B", 0.6734, 0.841, 0.6561], ["N", 0.8213, 0.1282, 0.625], ["O", 0.991, 0.9641, 0.9639], ["O", 0.4617, 0.9584, 0.9674], ["O", 0.8253, 0.5382, 0.7434], ["O", 0.3357, 0.4878, 0.9239], ["O", 0.7573, 0.1639, 0.8815], ["O", 0.0499, 0.5323, 0.79], ["O", 0.339, 0.6471, 0.6239], ["B", 0.7198, 0.117, 0.9429], ["O", 0.6168, 0.1573, 0.9394], ["B", 0.489, 0.128, 0.6392], ["B", 0.7542, 0.5496, 0.9498], ["O", 0.4515, 0.1521, 0.8815], ["B", 0.6687, 0.7857, 0.8864], ["O", 0.9256, 0.7116, 0.8003], ["N", 0.6764, 0.5066, 0.6611], ["O", 0.8723, 0.3518, 0.7593], ["O", 0.0104, 0.4846, 0.6233], ["O", 0.9848, 0.1052, 0.7845], ["N", 0.7875, 0.8562, 0.775], ["B", 0.7861, 0.2788, 0.8657], ["B", 0.0379, 0.4733, 0.8779], ["B", 0.1393, 0.6441, 0.7727], ["O", 0.6192, 0.6844, 0.8253], ["Hf", 0.5456, 0.5382, 0.6901], ["O", 0.4597, 0.4849, 0.9658], ["N", 0.3677, 0.6226, 0.8347], ["O", 0.1406, 0.3506, 0.6236], ["O", 0.0586, 0.6045, 0.6926], ["N", 0.3314, 0.0126, 0.8194], ["N", 0.2447, 0.6467, 0.7532], ["B", 0.9398, 0.9629, 0.778], ["O", 0.0475, 0.4325, 0.9043], ["O", 0.4446, 0.8126, 0.7071], ["B", 0.8398, 0.7312, 0.9097], ["B", 0.4044, 0.5804, 0.6383], ["B", 0.4759, 0.0793, 0.953], ["O", 0.8375, 0.1891, 0.6992], ["O", 0.9299, 0.0829, 0.667], ["O", 0.6613, 0.8375, 0.9642]]}, "structure_after_r2scan": {"lattice_angstrom": [[9.228, 5.328, 0.0], [-9.228, 5.328, 0.0], [0.0, 0.0, 46.521]], "sites_fractional": [["Si", 0.0014, 0.4973, 0.5891], ["Si", 0.1606, 0.8374, 0.5883], ["Si", 0.9962, 0.0009, 0.587], ["Si", 0.1627, 0.3346, 0.5887], ["Si", 0.334, 0.6644, 0.5894], ["Si", 0.3377, 0.1589, 0.5913], ["Si", 0.4932, 0.4997, 0.5885], ["Si", 0.6654, 0.8342, 0.5905], ["Si", 0.5013, 0.0021, 0.5887], ["Si", 0.6709, 0.3377, 0.5884], ["Si", 0.8343, 0.6682, 0.5891], ["Si", 0.8326, 0.1645, 0.5882], ["C", 0.167, 0.6687, 0.5773], ["C", 0.3335, 0.9967, 0.575], ["C", 0.1707, 0.1679, 0.5777], ["C", 0.329, 0.4982, 0.5744], ["C", 0.4997, 0.8333, 0.5763], ["C", 0.499, 0.3327, 0.5772], ["C", 0.6645, 0.6659, 0.5768], ["C", 0.83, 0.9983, 0.5742], ["C", 0.6678, 0.1692, 0.5751], ["C", 0.837, 0.5027, 0.5759], ["C", 0.9952, 0.8328, 0.5735], ["C", 0.9973, 0.3309, 0.5745], ["Si", 0.167, 0.6673, 0.5355], ["Si", 0.3335, 0.9992, 0.5348], ["Si", 0.1683, 0.1673, 0.5356], ["Si", 0.3322, 0.4995, 0.5345], ["Si", 0.4999, 0.8333, 0.5352], ["Si", 0.499, 0.3326, 0.5355], ["Si", 0.6666, 0.6673, 0.5354], ["Si", 0.8321, 0.999, 0.5344], ["Si", 0.6673, 0.1673, 0.5348], ["Si", 0.8344, 0.5007, 0.535], ["Si", 0.9985, 0.8327, 0.5341], ["Si", 0.999, 0.3325, 0.5345], ["C", 0.1667, 0.5, 0.5215], ["C", 0.3333, 0.8333, 0.5215], ["C", 0.1667, 1.0, 0.5215], ["C", 0.3333, 0.3333, 0.5215], ["C", 0.5, 0.6667, 0.5215], ["C", 0.5, 0.1667, 0.5215], ["C", 0.6667, 0.5, 0.5215], ["C", 0.8333, 0.8333, 0.5215], ["C", 0.6667, 1.0, 0.5215], ["C", 0.8333, 0.3333, 0.5215], ["C", 0.0, 0.6667, 0.5215], ["C", 0.0, 0.1667, 0.5215], ["Si", 0.1667, 0.5, 0.4808], ["Si", 0.3333, 0.8333, 0.4808], ["Si", 0.1667, 1.0, 0.4808], ["Si", 0.3333, 0.3333, 0.4808], ["Si", 0.5, 0.6667, 0.4808], ["Si", 0.5, 0.1667, 0.4808], ["Si", 0.6667, 0.5, 0.4808], ["Si", 0.8333, 0.8333, 0.4808], ["Si", 0.6667, 1.0, 0.4808], ["Si", 0.8333, 0.3333, 0.4808], ["Si", 0.0, 0.6667, 0.4808], ["Si", 0.0, 0.1667, 0.4808], ["C", 0.1667, 0.6667, 0.4673], ["C", 0.3333, 0.0, 0.4673], ["C", 0.1667, 0.1667, 0.4673], ["C", 0.3333, 0.5, 0.4673], ["C", 0.5, 0.8333, 0.4673], ["C", 0.5, 0.3333, 0.4673], ["C", 0.6667, 0.6667, 0.4673], ["C", 0.8333, 0.0, 0.4673], ["C", 0.6667, 0.1667, 0.4673], ["C", 0.8333, 0.5, 0.4673], ["C", 0.0, 0.8333, 0.4673], ["C", 0.0, 0.3333, 0.4673], ["Si", 0.1667, 0.6667, 0.4267], ["Si", 0.3333, 0.0, 0.4267], ["Si", 0.1667, 0.1667, 0.4267], ["Si", 0.3333, 0.5, 0.4267], ["Si", 0.5, 0.8333, 0.4267], ["Si", 0.5, 0.3333, 0.4267], ["Si", 0.6667, 0.6667, 0.4267], ["Si", 0.8333, 0.0, 0.4267], ["Si", 0.6667, 0.1667, 0.4267], ["Si", 0.8333, 0.5, 0.4267], ["Si", 0.0, 0.8333, 0.4267], ["Si", 0.0, 0.3333, 0.4267], ["C", 1.0, 0.5, 0.4133], ["C", 0.1667, 0.8333, 0.4133], ["C", 0.0, 0.0, 0.4133], ["C", 0.1667, 0.3333, 0.4133], ["C", 0.3333, 0.6667, 0.4133], ["C", 0.3333, 0.1667, 0.4133], ["C", 0.5, 0.5, 0.4133], ["C", 0.6667, 0.8333, 0.4133], ["C", 0.5, 1.0, 0.4133], ["C", 0.6667, 0.3333, 0.4133], ["C", 0.8333, 0.6667, 0.4133], ["C", 0.8333, 0.1667, 0.4133], ["Si", 1.0, 0.5, 0.3726], ["Si", 0.1667, 0.8333, 0.3726], ["Si", 0.0, 0.0, 0.3726], ["Si", 0.1667, 0.3333, 0.3726], ["Si", 0.3333, 0.6667, 0.3726], ["Si", 0.3333, 0.1667, 0.3726], ["Si", 0.5, 0.5, 0.3726], ["Si", 0.6667, 0.8333, 0.3726], ["Si", 0.5, 1.0, 0.3726], ["Si", 0.6667, 0.3333, 0.3726], ["Si", 0.8333, 0.6667, 0.3726], ["Si", 0.8333, 0.1667, 0.3726], ["C", 0.1667, 0.6667, 0.359], ["C", 0.3333, 0.0, 0.359], ["C", 0.1667, 0.1667, 0.359], ["C", 0.3333, 0.5, 0.359], ["C", 0.5, 0.8333, 0.359], ["C", 0.5, 0.3333, 0.359], ["C", 0.6667, 0.6667, 0.359], ["C", 0.8333, 0.0, 0.359], ["C", 0.6667, 0.1667, 0.359], ["C", 0.8333, 0.5, 0.359], ["C", 0.0, 0.8333, 0.359], ["C", 0.0, 0.3333, 0.359], ["H", 0.1667, 0.6667, 0.336], ["H", 0.3333, 0.0, 0.336], ["H", 0.1667, 0.1667, 0.336], ["H", 0.3333, 0.5, 0.336], ["H", 0.5, 0.8333, 0.336], ["H", 0.5, 0.3333, 0.336], ["H", 0.6667, 0.6667, 0.336], ["H", 0.8333, 0.0, 0.336], ["H", 0.6667, 0.1667, 0.336], ["H", 0.8333, 0.5, 0.336], ["H", 0.0, 0.8333, 0.336], ["H", 0.0, 0.3333, 0.336], ["Si", 0.0027, 0.5018, 0.9998], ["Si", 0.1675, 0.8386, 0.9978], ["Si", 1.0, 0.9948, 0.9989], ["Si", 0.1704, 0.3354, 0.0003], ["Si", 0.3335, 0.6677, 0.0007], ["Si", 0.3514, 0.1664, 0.0003], ["Si", 0.494, 0.4974, 0.0018], ["Si", 0.6666, 0.8333, 0.9994], ["Si", 0.4942, 0.992, 0.0021], ["Si", 0.6649, 0.3438, 0.9993], ["Si", 0.8367, 0.665, 0.0022], ["Si", 0.8305, 0.1672, 0.9994], ["C", 0.1675, 0.6709, 0.0128], ["C", 0.3309, 0.9955, 0.015], ["C", 0.1719, 0.1655, 0.0104], ["C", 0.3314, 0.501, 0.0149], ["C", 0.502, 0.8307, 0.0144], ["C", 0.5008, 0.3384, 0.0156], ["C", 0.6662, 0.6656, 0.0126], ["C", 0.8349, 0.001, 0.0123], ["C", 0.664, 0.1686, 0.0121], ["C", 0.8365, 0.499, 0.0144], ["C", 0.0016, 0.8334, 0.014], ["C", 0.0008, 0.332, 0.0124], ["Si", 0.1666, 0.6683, 0.0536], ["Si", 0.3319, 0.9986, 0.0545], ["Si", 0.1679, 0.1663, 0.053], ["Si", 0.3328, 0.5001, 0.0547], ["Si", 0.5003, 0.8325, 0.0544], ["Si", 0.5001, 0.3341, 0.0549], ["Si", 0.6661, 0.6663, 0.0539], ["Si", 0.8336, 0.0, 0.0535], ["Si", 0.6662, 0.1677, 0.0534], ["Si", 0.8339, 0.4992, 0.0543], ["Si", 0.0011, 0.8334, 0.0541], ["Si", 0.0001, 0.333, 0.0536], ["C", 0.1667, 0.5, 0.0675], ["C", 0.3333, 0.8333, 0.0675], ["C", 0.1667, 1.0, 0.0675], ["C", 0.3333, 0.3333, 0.0675], ["C", 0.5, 0.6667, 0.0675], ["C", 0.5, 0.1667, 0.0675], ["C", 0.6667, 0.5, 0.0675], ["C", 0.8333, 0.8333, 0.0675], ["C", 0.6667, 1.0, 0.0675], ["C", 0.8333, 0.3333, 0.0675], ["C", 0.0, 0.6667, 0.0675], ["C", 0.0, 0.1667, 0.0675], ["Si", 0.1667, 0.5, 0.1082], ["Si", 0.3333, 0.8333, 0.1082], ["Si", 0.1667, 1.0, 0.1082], ["Si", 0.3333, 0.3333, 0.1082], ["Si", 0.5, 0.6667, 0.1082], ["Si", 0.5, 0.1667, 0.1082], ["Si", 0.6667, 0.5, 0.1082], ["Si", 0.8333, 0.8333, 0.1082], ["Si", 0.6667, 1.0, 0.1082], ["Si", 0.8333, 0.3333, 0.1082], ["Si", 0.0, 0.6667, 0.1082], ["Si", 0.0, 0.1667, 0.1082], ["C", 0.1667, 0.6667, 0.1218], ["C", 0.3333, 0.0, 0.1218], ["C", 0.1667, 0.1667, 0.1218], ["C", 0.3333, 0.5, 0.1218], ["C", 0.5, 0.8333, 0.1218], ["C", 0.5, 0.3333, 0.1218], ["C", 0.6667, 0.6667, 0.1218], ["C", 0.8333, 0.0, 0.1218], ["C", 0.6667, 0.1667, 0.1218], ["C", 0.8333, 0.5, 0.1218], ["C", 0.0, 0.8333, 0.1218], ["C", 0.0, 0.3333, 0.1218], ["Si", 0.1667, 0.6667, 0.1624], ["Si", 0.3333, 0.0, 0.1624], ["Si", 0.1667, 0.1667, 0.1624], ["Si", 0.3333, 0.5, 0.1624], ["Si", 0.5, 0.8333, 0.1624], ["Si", 0.5, 0.3333, 0.1624], ["Si", 0.6667, 0.6667, 0.1624], ["Si", 0.8333, 0.0, 0.1624], ["Si", 0.6667, 0.1667, 0.1624], ["Si", 0.8333, 0.5, 0.1624], ["Si", 0.0, 0.8333, 0.1624], ["Si", 0.0, 0.3333, 0.1624], ["C", 1.0, 0.5, 0.1758], ["C", 0.1667, 0.8333, 0.1758], ["C", 0.0, 0.0, 0.1758], ["C", 0.1667, 0.3333, 0.1758], ["C", 0.3333, 0.6667, 0.1758], ["C", 0.3333, 0.1667, 0.1758], ["C", 0.5, 0.5, 0.1758], ["C", 0.6667, 0.8333, 0.1758], ["C", 0.5, 1.0, 0.1758], ["C", 0.6667, 0.3333, 0.1758], ["C", 0.8333, 0.6667, 0.1758], ["C", 0.8333, 0.1667, 0.1758], ["Si", 1.0, 0.5, 0.2165], ["Si", 0.1667, 0.8333, 0.2165], ["Si", 0.0, 0.0, 0.2165], ["Si", 0.1667, 0.3333, 0.2165], ["Si", 0.3333, 0.6667, 0.2165], ["Si", 0.3333, 0.1667, 0.2165], ["Si", 0.5, 0.5, 0.2165], ["Si", 0.6667, 0.8333, 0.2165], ["Si", 0.5, 1.0, 0.2165], ["Si", 0.6667, 0.3333, 0.2165], ["Si", 0.8333, 0.6667, 0.2165], ["Si", 0.8333, 0.1667, 0.2165], ["C", 0.1667, 0.6667, 0.23], ["C", 0.3333, 0.0, 0.23], ["C", 0.1667, 0.1667, 0.23], ["C", 0.3333, 0.5, 0.23], ["C", 0.5, 0.8333, 0.23], ["C", 0.5, 0.3333, 0.23], ["C", 0.6667, 0.6667, 0.23], ["C", 0.8333, 0.0, 0.23], ["C", 0.6667, 0.1667, 0.23], ["C", 0.8333, 0.5, 0.23], ["C", 0.0, 0.8333, 0.23], ["C", 0.0, 0.3333, 0.23], ["H", 0.1667, 0.6667, 0.253], ["H", 0.3333, 0.0, 0.253], ["H", 0.1667, 0.1667, 0.253], ["H", 0.3333, 0.5, 0.253], ["H", 0.5, 0.8333, 0.253], ["H", 0.5, 0.3333, 0.253], ["H", 0.6667, 0.6667, 0.253], ["H", 0.8333, 0.0, 0.253], ["H", 0.6667, 0.1667, 0.253], ["H", 0.8333, 0.5, 0.253], ["H", 0.0, 0.8333, 0.253], ["H", 0.0, 0.3333, 0.253], ["B", 0.9074, 0.1283, 0.7889], ["B", 0.5763, 0.9091, 0.7023], ["N", 0.1724, 0.6076, 0.868], ["B", 0.2792, 0.9678, 0.6953], ["O", 0.7623, 0.0385, 0.7853], ["O", 0.4205, 0.5781, 0.6673], ["B", 0.4083, 0.0781, 0.7942], ["B", 0.475, 0.219, 0.69], ["O", 0.7968, 0.7583, 0.8849], ["O", 0.3271, 0.6574, 0.9659], ["O", 0.2215, 0.8455, 0.7126], ["O", 0.2186, 0.958, 0.6691], ["N", 0.1302, 0.8757, 0.623], ["Hf", 0.7396, 0.6434, 0.798], ["B", 0.2198, 0.7436, 0.8848], ["O", 0.6177, 0.7459, 0.9167], ["B", 0.6481, 0.3655, 0.6508], ["B", 0.2405, 0.8702, 0.9334], ["N", 0.6644, 0.4048, 0.9638], ["O", 0.9702, 0.8235, 0.9223], ["O", 0.6958, 0.9122, 0.875], ["B", 0.4234, 0.1556, 0.9096], ["B", 0.5136, 0.6493, 0.8428], ["O", 0.3949, 0.0891, 0.7047], ["N", 0.1545, 0.8581, 0.9595], ["O", 0.9639, 0.7227, 0.7123], ["N", 0.6833, 0.2906, 0.8538], ["O", 0.9374, 0.3835, 0.8589], ["O", 0.7118, 0.6256, 0.7211], ["O", 0.1946, 0.3633, 0.9642], ["O", 0.5399, 0.6501, 0.8724], ["N", 0.7444, 0.577, 0.9213], ["Hf", 0.415, 0.8477, 0.7508], ["N", 0.7146, 0.0003, 0.924], ["B", 0.2727, 0.6123, 0.8486], ["O", 0.4342, 0.2192, 0.7887], ["B", 0.0809, 0.418, 0.6381], ["O", 0.4758, 0.5136, 0.6232], ["O", 0.6045, 0.0275, 0.7209], ["N", 0.4724, 0.2946, 0.9224], ["B", 0.0884, 0.7197, 0.7071], ["O", 0.3607, 0.0178, 0.9256], ["B", 0.7254, 0.0219, 0.8934], ["O", 0.0894, 0.4191, 0.667], ["B", 0.7552, 0.6429, 0.649], ["N", 0.9742, 0.9867, 0.6244], ["O", 0.716, 0.735, 0.6648], ["B", 0.7093, 0.896, 0.7762], ["B", 0.8188, 0.0683, 0.6835], ["O", 0.0134, 0.5049, 0.9647], ["Hf", 0.1683, 0.5524, 0.9372], ["N", 0.3585, 0.1209, 0.6277], ["O", 0.4694, 0.3349, 0.7], ["N", 0.6823, 0.4104, 0.8042], ["B", 0.0599, 0.7902, 0.7855], ["O", 0.1682, 0.7598, 0.7766], ["Hf", 0.5357, 0.501, 0.9048], ["B", 0.6691, 0.0163, 0.6302], ["B", 0.12, 0.4965, 0.6915], ["B", 0.3326, 0.4405, 0.9518], ["O", 0.1853, 0.4595, 0.7127], ["O", 0.0688, 0.9112, 0.7734], ["B", 0.8191, 0.3884, 0.7431], ["N", 0.5585, 0.2259, 0.6647], ["N", 0.8585, 0.7071, 0.626], ["B", 0.5262, 0.3024, 0.9512], ["B", 0.5439, 0.3544, 0.7892], ["N", 0.4385, 0.1744, 0.9687], ["B", 0.9717, 0.3752, 0.7843], ["B", 0.2708, 0.5351, 0.7348], ["B", 0.6949, 0.3552, 0.8285], ["O", 0.8516, 0.6612, 0.9673], ["N", 0.2107, 0.7483, 0.9153], ["B", 0.9146, 0.0657, 0.6381], ["O", 0.4395, 0.0154, 0.772], ["B", 0.552, 0.2783, 0.8689], ["O", 0.5679, 0.8207, 0.7677], ["B", 0.9857, 0.8549, 0.628], ["B", 0.4665, 0.4996, 0.7564], ["B", 0.6646, 0.8585, 0.936], ["B", 0.8351, 0.6228, 0.7249], ["B", 0.0255, 0.868, 0.9496], ["O", 0.5338, 0.3936, 0.8684], ["N", 0.5407, 0.4763, 0.7755], ["O", 0.4025, 0.5208, 0.7349], ["N", 0.652, 0.8655, 0.6282], ["B", 0.24, 0.9912, 0.6403], ["N", 0.5409, 0.0346, 0.6263], ["O", 0.7171, 0.2861, 0.725], ["O", 0.272, 0.8694, 0.8684], ["N", 0.6798, 0.9369, 0.6796], ["B", 0.3149, 0.9391, 0.8442], ["O", 0.685, 0.351, 0.623], ["B", 0.7203, 0.165, 0.7167], ["O", 0.9616, 0.265, 0.8002], ["O", 0.8229, 0.1654, 0.9642], ["B", 0.677, 0.836, 0.6566], ["N", 0.8219, 0.1258, 0.6253], ["O", 0.9892, 0.9595, 0.9642], ["O", 0.4602, 0.9537, 0.9678], ["O", 0.8431, 0.5266, 0.7443], ["O", 0.3375, 0.4802, 0.9238], ["O", 0.7742, 0.1597, 0.8827], ["O", 0.0618, 0.5146, 0.7919], ["O", 0.3426, 0.644, 0.6245], ["B", 0.72, 0.1109, 0.9431], ["O", 0.6176, 0.1515, 0.9397], ["B", 0.4942, 0.1278, 0.6397], ["B", 0.7575, 0.5438, 0.9504], ["O", 0.4605, 0.1479, 0.8818], ["B", 0.6722, 0.7779, 0.8863], ["O", 0.9486, 0.7038, 0.8029], ["N", 0.6831, 0.5038, 0.6617], ["O", 0.8918, 0.3399, 0.7593], ["O", 0.0138, 0.4819, 0.6241], ["O", 0.0053, 0.0877, 0.7811], ["N", 0.8063, 0.8372, 0.7754], ["B", 0.8014, 0.271, 0.8661], ["B", 0.0471, 0.4645, 0.878], ["B", 0.156, 0.6241, 0.7748], ["O", 0.6293, 0.6771, 0.8256], ["Hf", 0.5561, 0.5395, 0.6915], ["O", 0.4588, 0.4776, 0.9662], ["N", 0.3776, 0.6242, 0.8327], ["O", 0.1427, 0.3467, 0.6237], ["O", 0.0822, 0.6, 0.6958], ["N", 0.3534, 0.0119, 0.821], ["N", 0.2573, 0.6221, 0.7553], ["B", 0.9589, 0.9431, 0.7764], ["O", 0.0423, 0.4263, 0.9052], ["O", 0.4582, 0.7885, 0.7102], ["B", 0.8406, 0.7211, 0.91], ["B", 0.41, 0.5779, 0.6387], ["B", 0.4754, 0.0738, 0.9528], ["O", 0.8366, 0.1764, 0.7019], ["O", 0.9314, 0.0826, 0.6672], ["O", 0.6589, 0.8302, 0.9646]]}, "definitions": "The barrier for holes is the channel's valence edge less the insulator's, and that for electrons is the insulator's conduction edge less the channel's. By our own rule, the glass's valence edge passes over one filled level for every 20 anions, which in oxides usually puts it 0.2 to 0.7 eV under the highest, and with nitrogen can put it further. Its conduction edge passes over up to as many empty levels that are spread over fewer than ten atoms.", "run_times": ["r²SCAN and HSE06 on the channel's crystal (8 atoms): 8 s on 16 vCPUs (Intel Xeon).", "melt, quench and vibrations of the glass with PET-MAD, 6 runs (134 atoms): 1,932 to 4,497 s each on 4 vCPUs (AMD EPYC, Intel Xeon).", "r²SCAN relaxation of the glass in the DFT code, 6 runs (134 atoms): 381 to 824 s each on 16 vCPUs (AMD EPYC, Intel Xeon).", "levels of the glass in the DFT code, once with HSE06 and twice with dielectric-dependent PBE0, 6 runs (134 atoms): 260 to 467 s each on 16 vCPUs (AMD EPYC).", "melt and quench of the insulator on the channel with PET-MAD, 10 runs (305 atoms): 695 to 1,688 s each on 16 vCPUs (AMD EPYC, Intel Xeon).", "r²SCAN relaxation of the stack in the DFT code, 10 runs (401 atoms): 182 to 498 s each on 16 vCPUs (AMD EPYC, Intel Xeon)."]}